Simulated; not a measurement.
{"formula": "BiTeSe", "space_group": "C2/m", "property": "Seebeck coefficient against doping and temperature", "of": {"carriers": "holes"}, "method": {"name": "Boltzmann equation at a constant relaxation time, on HSE06's bands with spin–orbit coupling, as our own script fitted them to its levels and r²SCAN's", "program": "The DFT code and BoltzTraP2 26.3.1", "known_error": "In our tests on five undoped semimetals at 300 K, it had the wrong sign in two, and missed the measured coefficients by 8 to 79 μV/K, while it gave another, Fe₂VAl, a false gap of about 1 eV. In later tests with the DFT code on ScAs and WSi₂, whose bands overlap by over 1 eV, it had the right signs, and missed their small coefficients by up to 7 μV/K. In our tests on 16 doped crystals with gaps under 1 eV in r²SCAN, it missed 66 measured coefficients by 20 μV/K in the median, and nine in ten by under 70."}, "notes": ["BoltzTraP2 interpolated the bands from 538 k-points that symmetry leaves distinct, and misses further points near the edges by about 2 meV.", "Each mass is that of one parabolic band with as many holes and the same conductivity or Seebeck coefficient. Those are of the holes alone, and count the undoped crystal's own among them.", "The values without an axis are for grains of all orientations side by side. In so low a symmetry the axes are the conductivity's principal ones, which are found anew at each doping and temperature.", "While one sign of carrier conducts, the coefficient depends on how the relaxation time changes with energy, and not on its length. The second set of values has scattering in proportion to the density of states, which in doped crystals missed measurements by more, nearly always falling short, and sometimes had the wrong sign.", "Doping only moves the Fermi level in the static crystal's bands, which is crude at 10²¹ per cm³. Phonon drag and polarons are left out, and whether the crystal can be so doped or so heated isn't calculated.", "The remaining notes are on the crystal's structure and ground state.", "The ground state's two gaps alone don't show whether spin–orbit coupling has inverted the bands.", "Without spin–orbit coupling, the gap in r²SCAN+rVV10 of a compound of Pb, Bi or Po can be far wider than the real one, as it is in PbTe and Bi₂Te₃.", "With spin–orbit coupling a gap in r²SCAN+rVV10 is usually too narrow, unless the bands are inverted, so it needn't be nearer the real one than the gap without."], "caution": "Some of these results are doubtful; see the notes after them.", "structure": {"cell": {"a": 11.314, "b": 4.32, "c": 9.125, "beta": 123.33}, "sites": [["Bi", "4i", 0.2113, 0, 0.1636], ["Te", "4i", 0.1356, 0, 0.5383], ["Se", "4i", 0.4224, 0, 0.111]], "relaxed_in": "r²SCAN+rVV10", "starting_structure": "a calculated one from the Alexandria database"}, "values": {"net_doping_per_cm3": [1e+18, 1e+19, 1e+20, 1e+21], "seebeck_coefficient_microvolt_per_K": {"300 K": [133, 188, 114, 49], "600 K": [49, 150, 205, 89], "900 K": [6, 41, 203, 121]}, "seebeck_coefficient_with_scattering_by_density_of_states_microvolt_per_K": {"300 K": [52, 20, 4, 19], "600 K": [-27, -7, 11, 18], "900 K": [-41, -37, -6, 17]}, "seebeck_coefficient_by_axis_microvolt_per_K": {"best conducting": {"300 K": [168, 194, 110, 39], "600 K": [141, 209, 195, 72], "900 K": [-175, 158, 220, 101]}, "second": {"300 K": [49, 162, 122, 63], "600 K": [-128, -22, 229, 112], "900 K": [134, -153, 270, 148]}, "third": {"300 K": [154, 197, 118, 58], "600 K": [155, 234, 208, 101], "900 K": [158, 188, 93, 128]}}, "conductivity_over_relaxation_time_1e18_per_ohm_m_s": {"300 K": [0.4, 1.4, 9.0, 57], "600 K": [1.7, 1.9, 7.7, 51], "900 K": [4.5, 4.5, 7.4, 45]}, "conductivity_over_relaxation_time_by_axis_1e18_per_ohm_m_s": {"best conducting": {"300 K": [0.68, 2.6, 17, 92], "600 K": [2.5, 3.1, 14, 80], "900 K": [5.8, 5.8, 12, 68]}, "second": {"300 K": [0.33, 0.95, 5.8, 50], "600 K": [1.8, 1.6, 5.3, 46], "900 K": [5.4, 5.3, 5.3, 42]}, "third": {"300 K": [0.19, 0.66, 4.0, 30], "600 K": [0.84, 1.0, 3.9, 28], "900 K": [2.3, 2.5, 5.0, 26]}}, "undoped_seebeck_coefficient_microvolt_per_K": {"300 K": 49, "600 K": 36, "900 K": 3}, "undoped_seebeck_coefficient_with_scattering_by_density_of_states_microvolt_per_K": {"300 K": 28, "600 K": -29, "900 K": -41}, "undoped_seebeck_coefficient_by_axis_microvolt_per_K": {"best conducting": {"300 K": 94, "600 K": 131, "900 K": -178}, "second": {"300 K": -49, "600 K": -138, "900 K": 132}, "third": {"300 K": 84, "600 K": 142, "900 K": 154}}, "undoped_conductivity_over_relaxation_time_1e18_per_ohm_m_s": {"300 K": 0.35, "600 K": 1.7, "900 K": 4.5}, "undoped_conductivity_over_relaxation_time_by_axis_1e18_per_ohm_m_s": {"best conducting": {"300 K": 0.58, "600 K": 2.4, "900 K": 5.8}, "second": {"300 K": 0.32, "600 K": 1.8, "900 K": 5.4}, "third": {"300 K": 0.16, "600 K": 0.82, "900 K": 2.3}}, "undoped_carriers_of_each_sign_per_cm3": {"300 K": 1e+18, "600 K": 8.5e+18, "900 K": 3e+19}, "fermi_level_below_the_valence_band_top_eV": {"300 K": [0.0, 0.05, 0.15, 0.31], "600 K": [-0.04, -0.01, 0.1, 0.3], "900 K": [-0.07, -0.05, 0.04, 0.27]}, "conductivity_mass_in_electron_masses": {"300 K": [0.16, 0.2, 0.31, 0.49], "600 K": [0.31, 0.32, 0.37, 0.55], "900 K": [0.44, 0.44, 0.46, 0.62]}, "seebeck_mass_in_electron_masses": {"300 K": [0.29, 0.43, 0.91, 1.7], "600 K": [0.84, 0.87, 1.1, 1.6], "900 K": [1.2, 1.2, 1.3, 1.5]}, "highest_power_factor_over_relaxation_time_1e10_W_per_m_K2_s": {"300 K": 20, "600 K": 48, "900 K": 70}, "doping_at_that_power_factor_per_cm3": {"300 K": 5e+20, "600 K": 5e+20, "900 K": 6e+20}, "seebeck_coefficient_at_that_power_factor_microvolt_per_K": {"300 K": 79, "600 K": 129, "900 K": 149}, "with_a_coefficient_of_at_least_100_microvolt_per_K": {"highest_power_factor_over_relaxation_time_1e10_W_per_m_K2_s": {"300 K": 15}, "doping_at_that_power_factor_per_cm3": {"300 K": 2e+20}, "seebeck_coefficient_at_that_power_factor_microvolt_per_K": {"300 K": 100}}, "gap_of_these_bands_eV": 0.04}, "ground_state": {"method": "r²SCAN+rVV10", "program": "dft", "energy_above_hull_meV_per_atom": 43, "magnetic_order": "none"}, "notes_on_the_results": {"notes": ["The bands are r²SCAN's, corrected by a fit to HSE06's own levels at 63 k-points. Near the edges the fit misses a point that is left out of it by about 11 meV, on average.", "The bands have a gap of 0.04 eV, against a gap of 0.09 eV in r²SCAN with spin–orbit coupling. A narrow gap or an overlap can change much with the method, and these results with it. HSE06 was made self-consistent on a thin k-mesh, which can widen a narrow gap by about 0.05 eV.", "Within 0.3 eV of their top, the valence bands have maxima at a point near k = (0.9, 0, −0.42) (2 valleys), at a point near k = (0.99, 0.14, 0) (2 valleys, 0.09 eV lower) and at a point near k = (0.88, 0.38, −0.44) (2 valleys, 0.23 eV lower). Here k is in the reciprocal axes of the conventional cell. Valleys with a barrier of under 15 meV between them count as one.", "The undoped crystal's own electrons and holes change the coefficient by 10 μV/K or more up to 10¹⁸ per cm³ at 300 K, up to 10¹⁹ at 600 K and up to 10²⁰ at 900 K, and the second set's often at heavier doping and lower temperature too. Those values hang on the gap, and on giving electrons and holes the same relaxation time.", "The undoped values hang on the gap, and the coefficient above all on the assumption that electrons and holes have the same relaxation time. At 600 and 900 K the two sets disagree even in its sign, so the bands alone don't settle it.", "The highest power factor is sought among the dopings of 10¹⁷ to 10²¹ per cm³ that give the coefficient the carriers' own sign, and leave the Fermi level within 0.5 eV of the gap. At 300 K its coefficient is under 100 μV/K in size, so the carriers' own conduction of heat would leave a poor thermoelectric."]}, "run_times": {"this_property": ["r²SCAN single point, 2 runs (6 atoms): 9 s (48 k-points) and 15 s (240 k-points) on 4 vCPUs (AMD EPYC).", "r²SCAN single point with band energies (6 atoms, 144 k-points, bands at 182 k-points): 11 s on 16 vCPUs (AMD EPYC).", "r²SCAN single point with band energies, 3 runs (6 atoms, 144 k-points): from 10 s (bands at 22 k-points) to 15 s (bands at 51 k-points) on 4 vCPUs (AMD EPYC), summing to 40 s.", "r²SCAN+SOC single point with band energies, 8 runs (6 atoms, 108 k-points): from 11 s (bands at 69 k-points) to 53 s (bands at 132 k-points) on 16 vCPUs, summing to 3.2 min.", "Gaussian-process model of a hybrid's correction to the bands, 4 runs: 1 to 2 s each on 4 vCPUs (AMD EPYC), summing to 7 s.", "HSE06+SOC single point with band energies, 3 runs (6 atoms, 24 k-points, light settings): from 48 s (bands at 16 k-points) to 2.7 min (bands at 20 k-points) on 16 vCPUs, summing to 4.5 min.", "BoltzTraP2, band interpolation and Boltzmann transport (6 atoms, 5 bands, 538 irreducible k-points): 26 s on 4 vCPUs (AMD EPYC).", "BoltzTraP2, band interpolation and search for valleys (6 atoms, 5 bands, 538 irreducible k-points): 21 s on 4 vCPUs (AMD EPYC).", "Together these used 2.2 vCPU-hours."]}}